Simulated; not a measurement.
{"fragment": "MoOBr2", "formula": "MoOBr2", "face": "Mo(321)", "about": "Part of a network of reactions for the thermal atomic layer deposition of Mo on itself. The slab was cut from the crystal at rev-vdW-DF2's lattice (a = 3.149 Å), and is 8.2 Å thick, with its lowest 45% of atoms held. It has narrow (110) terraces, between close-packed steps. In rev-vdW-DF2's tests of this slab with Cl, CO and an adatom, a finer k-mesh than the energies' moved an energy of adsorption by up to 0.02 eV (0.9%), a wider cell (where the site was the same) by 0.010 eV (0.5%), and more held layers by 0.007 eV (0.4%), where the percentages are of those energies' mean size.", "method": "Plane-wave PAW DFT. rev-vdW-DF2 made the structures and vibrations, from starts that learned potentials proposed, and r²SCAN+rVV10, optB88-vdW and RPBE are single points on those structures. optB88-vdW is close kin to rev-vdW-DF2, so their agreement shows little, and RPBE has no dispersion, so it binds large fragments too weakly. A star marks what is adsorbed. Each fragment is alone in its cell on a clean face, where a film that grows is crowded and rough. Energies are electronic, with no zero-point energy unless they say so. The slab is Mo66, with its lowest 30 atoms held, in a cell of 1.11 nm² by 25 Å, with a dipole correction. Its k-mesh is 2×2 shifted for structures and 3×3 for energies, which are extrapolated from a Gaussian smearing of 0.2 eV. Each energy had a search for lower electronic states. rev-vdW-DF2's also tested for a magnet, and the other methods have spin only where it found one. Free molecules and solids were relaxed in rev-vdW-DF2 too, in cells and meshes of their own, and each method has one cutoff for them and the slab. Atoms count as bonded within 1.22 times the sum of their covalent radii plus 0.1 Å, and hollows of different stacking aren't told apart. Wavenumbers are with the slab held still, so by the reduced mass the stretch of a bond to one of its atoms is too low, by up to about half where that atom is much the lighter.", "search": "The learned potential PET-MAD relaxed 112 starts, which were made by docking it at random sites. It then tried 64 changes to the lowest. Another learned potential relaxed 144 more starts. DFT relaxed 5 of the proposed structures.", "known_errors": ["Against 9 binding energies of H, O and small molecules on Ru, Rh and Ir, derived from measurements, the mean absolute error was 0.33 eV (29% of the mean size) in rev-vdW-DF2, 0.49 (43%) in r²SCAN+rVV10, 0.33 (29%) in optB88-vdW and 0.29 (25%) in RPBE. In rev-vdW-DF2, all of them were too strong. RPBE's error is mostly that of NH₃ and two alkanes, which it binds too weakly or not at all. In rev-vdW-DF2, 7 differences between them of over 0.2 eV (0.61 on average) were 25% off, and 100% had the right sign. So rev-vdW-DF2 missed our pass mark (0.2 eV and 25%, with differences under 50% off and 85% right in sign). Trends between faces are barely tested. No measured case had a halogen, a precursor or a large ligand, or was on Mo or a compound.", "In all 26 whole reactions that were checked against tabulated enthalpies (of metal halides, carbonyls and RuO₄), all four methods put the way from the gaseous precursor to the film too far uphill, by a mean 1.6 to 1.9 eV a molecule (47% to 57% of the mean size). Their spread doesn't show this error, and how it's shared among the steps is unknown.", "A random 75 early fragments were searched again, about three times as hard and from another seed. In rev-vdW-DF2 that found a state over 0.1 eV lower (3% of a mean formation energy) in 6 of them, by at most 0.8 eV. The larger ones among them had had about 50 to 65 starts on PET-MAD, where later ones have 112."], "first_starts_that_became_something_else_on_PET-MAD": {"MoOBr* + Br*": 58, "MoO* + 2 Br*": 10, "MoBr* + Br* + O*": 3, "MoBr2* + O*": 1}, "adsorption_energy_eV": {"reaction": "MoOBr2(g) → MoOBr2*", "unpaired_electrons_in_the_gas": 2, "rev-vdW-DF2": -6.45, "r²SCAN+rVV10": -6.77, "optB88-vdW": -6.35, "RPBE": -4.54, "range": "2.23 eV, 37% of their mean size (0.42 eV without RPBE)", "signs": "agree"}, "formation_energy_eV": {"reaction": "Mo(solid) + 2 HBr(g) + H2O(g) → MoOBr2* + 2 H2(g)", "rev-vdW-DF2": -5.52, "r²SCAN+rVV10": -5.98, "optB88-vdW": -5.73, "RPBE": -4.13, "range": "1.85 eV, 35% of their mean size (0.46 eV without RPBE)", "signs": "agree"}, "desorption": {"about": "Whole, by detailed balance with an ideal gas, assuming that every collision sticks with no barrier, on 15 sites a nm². It may react sooner. The adsorbate's atoms vibrate harmonically on a rigid slab, with imaginary modes and those under 50 cm⁻¹ raised to that, which understates the entropy of what is loosely bound.", "°C": [200, 300, 400], "rev-vdW-DF2_zero_point_change_on_adsorbing_eV": 0.02, "free_energy_of_adsorption_at_10_Pa_eV": {"rev-vdW-DF2": [-4.95, -4.64, -4.34], "r²SCAN+rVV10": [-5.26, -4.96, -4.66], "optB88-vdW": [-4.84, -4.54, -4.24], "RPBE": [-3.04, -2.73, -2.44]}, "log10_rate_constant_per_s": {"rev-vdW-DF2": [-49.0, -37.2, -28.9], "r²SCAN+rVV10": [-52.4, -40.0, -31.3], "optB88-vdW": [-47.9, -36.3, -28.1], "RPBE": [-28.7, -20.4, -14.6], "range": [23.7, 19.6, 16.7], "range_without_RPBE": [4.5, 3.7, 3.2]}}, "in_rev-vdW-DF2": {"bonded": "Mo to 6 Mo; Br to 1 Mo; Br to 2 Mo; O to 3 Mo", "bonds_to_the_slab_Å": {"Mo1–Mo(s)": [2.46, 2.58, 2.64, 3.16, 3.35, 3.37], "Br2–Mo(s)": [2.65], "Br3–Mo(s)": [2.65, 2.66], "O4–Mo(s)": [2.1, 2.12, 2.19]}, "own_bonds_Å": {"Mo1–Br2": 2.6, "Mo1–Br3": 2.91, "Mo1–O4": 2.09}, "bader_charge_e": -1.57, "bader_charges_e": {"Mo1": 0.59, "Br2": -0.53, "Br3": -0.5, "O4": -1.13}, "work_function_eV": {"clean": 4.45, "with_it": 4.56}, "d_band_centre_of_the_bonded_atoms_when_clean_eV": -0.19, "largest_move_of_a_slab_atom_Å": 0.15, "wavenumbers_cm-1": "45 59 78 92 119 130 161 172 219 278 423 464", "poses_and_their_eV_above_it_on_the_structures_mesh": [["Mo to 6 Mo; Br to 1 Mo; Br to 2 Mo; O to 3 Mo", 0.0], ["Mo to 6 Mo; Br to 2 Mo; Br to 3 Mo; O to 3 Mo", 0.07], ["Mo to 5 Mo; Br to 2 Mo; Br to 3 Mo; O to 2 Mo", 0.12], ["Mo to 5 Mo; Br to 2 Mo; Br to 3 Mo; O to 1 Mo", 0.35]], "structure_Å": "Mo1 0.00 0.00 0.82; Br2 0.86 -1.96 2.29; Br3 -2.54 -0.06 2.24; O4 -0.72 1.91 0.35; Mo(s) 0.09 -0.67 -1.55; Mo(s) -1.91 1.26 -1.37; Mo(s) 1.10 1.85 -0.70; Mo(s) 3.01 -0.03 -0.69; Mo(s) 0.14 -3.26 0.10; Mo(s) -1.99 -1.44 0.04; Mo(s) -4.03 0.45 0.10; Mo(s) -0.92 3.76 -0.65"}, "doubts": ["Some of these results are doubtful; see the notes after them."], "notes_on_the_results": {"doubts": ["It has a pose 0.39 eV lower in rev-vdW-DF2 that counts as broken, though its Mo–Br distance is only 3.41 Å, so its energy depends on where a bond is taken to end.", "In DFT 1 of its 5 starts didn't stay whole, and the lowest of those became MoOBr* + Br*, so this minimum may be a high and short-lived one, whose energy is no guide to how strongly the face binds it."]}, "run_times": ["a search for a fragment's poses with the learned potential PET-MAD (70 atoms): 320 s on 16 vCPUs (AMD EPYC).", "relaxations with a learned potential, and not DFT (70 atoms): 17 s on one shared H100.", "rev-vdW-DF2 relaxation of a slab, 6 runs (66 to 70 atoms): 29 to 200 s each on 16 vCPUs (AMD EPYC, Intel Xeon).", "rev-vdW-DF2 single point on a slab, with a search for lower electronic states, 4 runs (66 to 70 atoms): 16 to 300 s each on 16 vCPUs (AMD EPYC).", "r²SCAN+rVV10 single point on a slab, with a search for lower electronic states, 2 runs (66 to 70 atoms): 117 to 126 s each on 16 vCPUs (AMD EPYC).", "optB88-vdW single point on a slab, with a search for lower electronic states, 2 runs (66 to 70 atoms): 36 to 80 s each on 16 vCPUs (AMD EPYC, Intel Xeon).", "RPBE single point on a slab, with a search for lower electronic states, 2 runs (66 to 70 atoms): 34 to 97 s each on 16 vCPUs (AMD EPYC, Intel Xeon).", "rev-vdW-DF2 force constants of an adsorbate by finite differences in the DFT code (70 atoms): 801 s on 16 vCPUs (Intel Xeon)."]}